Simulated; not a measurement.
{"formula": "HfTe5", "space_group": "Cmcm", "property": "one free layer's structure and bands, and the energy to peel it off the crystal", "method": {"name": "r²SCAN+rVV10", "program": "dft", "known_error": "In our tests its exfoliation energies lay within the wide scatter of measurements for three crystals and 35% under the one measurement for a fourth, and of gapless layers only graphene has been compared, whose work function it put 0.3 eV too low."}, "notes": ["The layer's values leave out spin–orbit coupling.", "The shortest contact between the crystal's layers is Te–Te.", "The layer was relaxed with about 14 Å of vacuum between its images, keeping its symmetry, and wasn't tested for distortions or unstable vibrations. Its cell is converged to about 0.3% by its stress, with any steps made between relaxations in fixed cells.", "The space group and the ground state are the bulk crystal's, as are the sizes of the errors in the later notes, though their warnings about the method hold for the layer too."], "caution": "The crystal's structure or ground state is in some doubt; see the notes after the results.", "structure": {"free_layer": {"layer_group_in_its_standard_setting": "pmmn", "cell": {"a": 3.997, "b": 13.768, "gamma": 90.0}, "columns": ["element", "x", "y", "height_Å"], "atoms": [["Hf", 0.75, 0.25, -0.967], ["Hf", 0.25, 0.75, 0.967], ["Te", 0.25, 0.1501, -2.637], ["Te", 0.25, 0.3499, -2.637], ["Te", 0.75, 0.75, -1.234], ["Te", 0.25, 0.5657, -0.574], ["Te", 0.25, 0.9343, -0.574], ["Te", 0.75, 0.0657, 0.574], ["Te", 0.75, 0.4343, 0.574], ["Te", 0.25, 0.25, 1.234], ["Te", 0.75, 0.6501, 2.637], ["Te", 0.75, 0.8499, 2.637]], "relaxed_in": "r²SCAN+rVV10"}, "bulk_crystal": {"cell": {"a": 3.997, "b": 14.734, "c": 13.708}, "sites": [["Hf", "4c", 0, 0.1839, 0.25], ["Te", "4c", 0, 0.8334, 0.25], ["Te", "8f", 0, 0.289, 0.0657], ["Te", "8f", 0, 0.4294, 0.6495]], "relaxed_in": "r²SCAN+rVV10", "starting_structure": "a measured one from the Crystallography Open Database"}}, "values": {"exfoliation_energy_meV_per_Å2": 16.5, "exfoliation_energy_meV_per_atom": 75, "layer_band_gap_eV": 0.0, "layer_work_function_eV": 4.44, "layer_magnetic_order": "none", "layer_thickness_between_outermost_nuclei_Å": 5.27, "layer_strain_when_freed_percent": {"least": 0.0, "greatest": 0.4}, "layer_spacing_in_the_crystal_Å": 7.37, "shortest_contact_between_layers_Å": 4.25}, "ground_state": {"method": "r²SCAN+rVV10", "program": "dft", "energy_above_hull_meV_per_atom": 0, "magnetic_order": "none"}, "notes_on_the_results": {"notes": ["The layer's bands touch or nearly do, so in this method any gap is under 0.05 eV.", "The remaining notes are on the crystal's structure and ground state.", "The ground state's bands, in r²SCAN+rVV10, touch or overlap only slightly, and that functional can close a real gap.", "Spin–orbit coupling takes the ground state's density of states at the Fermi level from 0.03 to 0.00 per eV per atom."]}, "run_times": {"this_property": ["r²SCAN+rVV10 single point, 10 runs (12 atoms): from 25 s (56 k-points, cell with vacuum) to 1.9 min (504 k-points) on 16 vCPUs (AMD EPYC), summing to 9.6 min.", "r²SCAN+rVV10 relaxation in a fixed cell, 4 runs (12 atoms, 56 k-points, cell with vacuum, 3 steps): 53 s to 2.5 min each on 16 vCPUs, summing to 6.2 min.", "r²SCAN+rVV10 single point with band energies, 3 runs (12 atoms, 56 k-points, cell with vacuum): from 22 s (bands at 16 k-points) to 55 s (bands at 22 k-points) on 16 vCPUs (AMD EPYC), summing to 1.9 min.", "Together these used 4.7 vCPU-hours."]}}